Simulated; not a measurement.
{"formula": "Zr8Al2C3N3", "space_group": "P-3m1", "property": "electric field gradients and quadrupole couplings", "method": {"name": "r²SCAN", "program": "dft", "known_error": "In our tests on 74 crystals, 83 quadrupole couplings of various elements lay typically 10% from the measured ones, and within 25% four times in five, though small ones can be far off."}, "notes": ["The gradients are for atoms at rest. Vzz is the tensor's principal value of largest size. A coupling is the size of eQVzz/h, for the isotope's tabulated quadrupole moment Q (Stone, IAEA, INDC(NDS)-0833, 2021). A site's number counts its element's sites in the structure's order."], "values": {"sites": {"Zr1": {"Vzz_1e21_V_per_m2": 6.06, "asymmetry": 0.0, "isotope": "91Zr", "quadrupole_coupling_size_MHz": 25.8, "highest_NQR_line_MHz": 7.74}, "Zr2": {"Vzz_1e21_V_per_m2": 2.79, "asymmetry": 0.0, "isotope": "91Zr", "quadrupole_coupling_size_MHz": 11.9, "highest_NQR_line_MHz": 3.56}, "Zr3": {"Vzz_1e21_V_per_m2": 0.14, "asymmetry": 0.0, "isotope": "91Zr", "quadrupole_coupling_size_MHz": 0.614, "highest_NQR_line_MHz": 0.184}, "Zr4": {"Vzz_1e21_V_per_m2": 0.85, "asymmetry": 0.0, "isotope": "91Zr", "quadrupole_coupling_size_MHz": 3.63, "highest_NQR_line_MHz": 1.09}, "Al": {"Vzz_1e21_V_per_m2": -5.07, "asymmetry": 0.0, "Vzz_axis": "along c", "isotope": "27Al", "quadrupole_coupling_size_MHz": 18.0, "highest_NQR_line_MHz": 5.39}, "C1": {"Vzz_1e21_V_per_m2": 0.71, "asymmetry": 0.0}, "C2": {"Vzz_1e21_V_per_m2": 0.59, "asymmetry": 0.0}, "N1": {"Vzz_1e21_V_per_m2": -0.68, "asymmetry": 0.0, "isotope": "14N", "quadrupole_coupling_size_MHz": 0.336, "highest_NQR_line_MHz": 0.252}, "N2": {"Vzz_1e21_V_per_m2": -0.21, "asymmetry": 0.0, "isotope": "14N", "quadrupole_coupling_size_MHz": 0.102, "highest_NQR_line_MHz": 0.076}}}, "structure": {"cell": {"a": 3.3, "c": 25.03}, "sites": [["Zr", "2c", 0, 0, 0.1588], ["Zr", "2c", 0, 0, 0.3462], ["Zr", "2d", "1/3", "2/3", 0.0528], ["Zr", "2d", "1/3", "2/3", 0.4464], ["Al", "2d", "1/3", "2/3", 0.2537], ["C", "1a", 0, 0, 0], ["C", "2d", "1/3", "2/3", 0.8884], ["N", "1b", 0, 0, 0.5], ["N", "2d", "1/3", "2/3", 0.6038]], "relaxed_in": "r²SCAN", "starting_structure": "a calculated one from the Open Quantum Materials Database"}, "ground_state": {"method": "r²SCAN", "program": "dft", "energy_above_hull_meV_per_atom": 62, "magnetic_order": "none"}, "notes_on_the_results": {"notes": ["By Löwdin's projections, Al's p orbital along the axis of Vzz holds 1.04 electrons, and the two across it 0.65 each on average. These counts move charge from anions to cations, so they compare only between sites with like neighbours, and to about 0.03 electron. In our tests such counts followed large changes of a gradient, but not always those of about 10%.", "At Zr1, Zr2, Zr3, Zr4, C1, C2, N1 and N2, a coarser mesh of k-points may change the gradient by up to a quarter, or by 0.04 × 10²¹ V/m² where it is small."]}, "run_times": {"this_property": ["r²SCAN single point with electric field gradients, 2 runs (16 atoms): 6 s (450 k-points) and 16 s (900 k-points) on 16 vCPUs (AMD EPYC).", "r²SCAN single point (16 atoms, 450 k-points): 10 s on 16 vCPUs (AMD EPYC).", "Together these used 8.5 vCPU-minutes."]}}